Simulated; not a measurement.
{"formula": "Sc4Pt3Zn", "space_group": "R-3m", "property": "orbital make-up of the electronic states", "method": {"name": "r²SCAN, with Löwdin's projections of the states", "program": "our DFT code", "known_error": "In our tests on 61 crystals, our DFT code and VASP agreed within 0.05 eV on a centre and 1 point on a share nine times in ten, but another choice of orbitals often changes a share by 10 to 60% of itself, and typically moves a centre by 0.1 eV, or by 0.3 for an early metal's d and 0.7 for a metal's p."}, "notes": ["Our DFT code projects the states on free atoms' orbitals, made orthogonal by Löwdin's method, and our own script averages over energy, so counts and shares are approximate.", "A shell's centre is the mean energy of the middle 80% of its filled states, over all its element's atoms, and its marks are the means around their 10% and 90% points. Its count includes its share of the bonds, so a formally empty shell has one too.", "In our tests against measurement (in arXiv:1505.05245 and arXiv:2007.11150), r²SCAN put the d states of Zn and Cd 1.6 to 3.2 eV too high.", "Energies are from the Fermi level, and states are counted down to −12 eV, or −17 for Sc 3d and Zn 3d. A shell may have gaps between its marks, so its centre is a mean and needn't be a level. Weight in a distant band can pull a mark far out, and the centre too.", "Densities of states are of both spins, and are converged to about 5%, except beside narrow peaks and in dips. Those at the Fermi level are averaged over about 0.1 eV, so beside a steep edge they take in its tail.", "The rest of the states lies in shells that aren't named, such as most elements' outer s, or in no orbital, as between the atoms. Most metals' empty p shells aren't projected on, so their neighbours' counts and shares take in part of that weight.", "The d shell of Sc is wide enough to take in part of the neighbours' states, so its weight in the filled states and at the Fermi level can be too high.", "These states are calculated without spin–orbit coupling, which would split Pt 5d."], "structure": {"cell": {"a": 4.652, "c": 22.886}, "sites": [["Sc", "6c", 0, 0, 0.123], ["Sc", "6c", 0, 0, 0.3732], ["Pt", "3a", 0, 0, 0], ["Pt", "6c", 0, 0, 0.2447], ["Zn", "3b", 0, 0, 0.5]], "relaxed_in": "r²SCAN", "starting_structure": "a calculated one from the Alexandria database"}, "values": {"filled_shells": {"Sc 3d": {"electrons_per_atom": 1.9, "centre_eV": -2.71, "lower_mark_eV": -5.1, "upper_mark_eV": -0.4}, "Pt 5d": {"electrons_per_atom": 9.0, "centre_eV": -3.84, "lower_mark_eV": -4.9, "upper_mark_eV": -2.6}, "Zn 3d": {"electrons_per_atom": 9.9, "centre_eV": -7.53, "lower_mark_eV": -7.6, "upper_mark_eV": -7.5}}, "states_at_the_fermi_level_per_eV_per_atom": 0.6, "mean_states_per_eV_per_atom_in_ranges_from_the_fermi_level": {"−1.5 to 0 eV": 0.47, "−0.3 to 0 eV": 0.56, "0 to 0.3 eV": 0.69, "0 to 1.5 eV": 0.99}, "shares_at_the_fermi_level_percent": {"Sc 3d": 53, "Pt 5d": 18, "the rest": 29}, "states_at_the_fermi_level_per_eV_per_atom_of_its_element": {"Sc 3d": 0.64, "Pt 5d": 0.28, "Zn 3d": 0.009}}, "ground_state": {"method": "r²SCAN", "program": "our DFT code", "energy_above_hull_meV_per_atom": 8, "magnetic_order": "none"}, "notes_on_the_results": {"notes": ["Within 1.5 eV of the Fermi level the density of states, per eV and atom and averaged over about 0.1 eV, is highest (1.74) at the upper end of that range. Within 1.5 eV of the Fermi level it is lowest (0.27) at the lower end of that range."]}, "run_times": {"this_property": ["Our DFT code, r²SCAN single point with density of states (8 atoms, 9×9×9 k-mesh, 17×17×17 k-mesh for the density of states): 22 s on 16 vCPUs (AMD EPYC)."]}}